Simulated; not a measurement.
{"subject": "A step of wet etching: the Si–O bond of SiF₃–OSiH₃, attacked in water by water, with 3 further water molecules", "context": "The cluster is a free molecule that stands for one site of SiO₂, with no lattice to hold it. The etchant is met in rinses and every aqueous bath. Clusters and etchants are crossed systematically, so this needn't be a workable etch, and one step's rate isn't a film's etch rate.", "cluster_smiles": "F[Si:1](F)(F)[O:2][SiH3]", "etchant_smiles": "[OH2:3]", "numbered_atoms": "1 is the centre, 2 leaves it, and 3 or an atom like it attacks. Protons on N, O, S and halogens are free to move, so the names are of the starting forms.", "total_charge": 0, "method": {"search": "A learned potential (OrbMol-v2), with a correction for the solvent that we fitted to DFT, searched at random for the complexes, intermediates and saddles, with protons passing directly or by way of the other molecules. It kept only paths on which the named etchant breaks the named bond, though a water may bind the centre too, and which leave the cluster's other bonds whole. So an attack by another of the molecules, on another bond or on a capping group may be faster. Most of that search ran on a quicker network that we taught to copy the potential, which then refined the lowest. All structures are closed shells, so no path by way of radicals, or of the solid's own electrons and holes, was searched.", "structures_and_vibrations": "B3LYP-D4 in PySCF, in a C-PCM continuum of water with SMD's radii (but at least 2 Å for metals), then converged the lowest candidates, followed each saddle downhill to both its ends by relaxations in short steps, and gave the vibrations, by differences of its forces. Its basis is def2-SVP on H to F, and def2-TZVP on heavier atoms without the main groups' f functions, with diffuse functions on N, chalcogens and halogens. Every structure, vibration and energy here is from DFT or beyond. ", "energies": "Final energies are single points by PySCF, in the def2-TZVPD basis with density fitting, in SMD's continuum of water at 25 °C, with SMD18's radii for Br and I and at least 2 Å for each metal. Elements past Kr have def2's scalar-relativistic core potentials, and there is no other relativity, no spin–orbit coupling and no counterpoise correction. The second continuum is C-PCM, with 1.2 times the van der Waals radii (1.32 Å for H, and at least 2.4 Å for metals) and no surface tensions. The values in a vacuum are on the same structures. There most ions with two or more negative charges don't bind their last electrons, which only the basis holds in. CCSD(T) is a composite estimate of its basis limit in a vacuum, with ωB97M-V's solvation energy added: Hartree–Fock in quadruple zeta, MP2's correlation extrapolated from triple and quadruple zeta (both by PySCF), and Psi4's DLPNO-CCSD(T) less its local MP2 in triple zeta, with its normal cut-offs, but for a tight one on pairs and looser ones on triples. The bases are jun-cc-pV(n+d)Z for H, B to F and Al to Cl, cc-pwCVnZ for the d block, and aug-cc-pwCVnZ less its highest diffuse shell for the heavier p block, with core potentials from Cu on. The d block's outer cores and the heavier p block's d shells are correlated, and other cores are frozen. On 14 small reactions of ours, the local approximation was 0.014 eV (0.6% of their mean size) from canonical CCSD(T) on average, and at most 0.04 eV (3%), and bound every complex a little too weakly.", "charges_and_bond_orders": "Charges, Wiberg's bond orders (both in intrinsic atomic orbitals) and frontier levels are ωB97M-V's in SMD. Atoms are numbered by their lines in that point's own structure, and angles are in degrees.", "free_energies": "A free energy adds to each method's energy the zero-point and thermal terms of a rigid rotor and harmonic oscillator, with Grimme's free-rotor entropy for soft modes, at 1 mol/L. Each state is the lowest arrangement that was found for it, with no symmetry number or entropy of conformers, so values are for one bond. Changes of conformer and of hydrogen bonds, the moves of protons away from an intermediate's centre or within the reactants' and products' complexes, and a metal's uptake of water are all taken to be fast.", "barriers_and_rates": "The barrier is the largest rise in free energy along the path, from the separate reactants, their complex, or any intermediate that is reached before that rise's top. B3LYP-D4, with estimated thermal terms, judges which minima off the path are so reached. But where such a minimum seemed deep enough to raise the barrier, and its way in lay within about 30 kJ/mol of that top, ωB97M-V at 25 °C settles it for all methods. Every method's barrier is along the path that is lowest by ωB97M-V, which needn't be its own lowest. Rates are Eyring's, with no tunnelling or recrossing. The continuum is that of pure water at 25 °C at every temperature, which is a rough stand-in for a hot or concentrated bath, and its own entropy is counted in the energy. Bringing molecules together costs a gas's entropy here, so a barrier from the separate reactants probably grows too fast with temperature, by roughly 15 kJ/mol in 100 K, and these rates give no reliable activation energy."}, "known_errors": "These calculations missed their check against measurements, in every method. On 31 measured rates of molecules in water, ωB97M-V's barriers are 13 kJ/mol (17%) off on average, which is over a hundredfold in rate. It orders 49 of 53 clearly different pairs of molecules' rates rightly, but its differences are about as far off as the measured ones are large. Against 19 etch rates of Si, Ge and their compounds, each taken as one site's barrier, it's 27 kJ/mol (30%) off, and orders only 16 of 21 clear pairs rightly, so it doesn't predict selectivities. Its 22 activation energies are 30 kJ/mol (51%) too low on average. No molecule tested an oxidation, fluoride's attack on Si, or any bond of Si or Ge but Si–O, and nothing tested HfO₂, ZrO₂, a low-k film or any III–V compound but AlN. For Si–O bonds, ωB97M-V's barriers are 13 kJ/mol (19%) too high on average for four methylsiloxanes with H₃O⁺ and OH⁻, but 30 (30%) too low against six etch rates of silica. In our own tests, three new searches in place of the one, with an earlier and less thorough way of following them up, moved 102 barriers by 4 kJ/mol (6%) on average, 13 of them by over 10, and by at most 26. Converging and vibrating the structures again in a triple-zeta basis on every atom moved 21 smaller cases' barriers by 1.2 kJ/mol (1.4%) on average, and by at most 4. The forces leave out the grid's response. Adding it, on a finer grid, moved 34 structures' free energies by 0.3 kJ/mol on average (0.4% of a typical barrier), and by at most 3.", "separate_reactants": {"about": "The zero of every level is the cluster alone at 1 mol/L, and the etchant together with its waters at 13.8 mol/L, which is pure water's 55.3 shared among such clusters, each in the continuum.", "cluster": {"centre": "Si2", "centre's_charge": 2.16, "centre's_neighbours": [{"atoms": "Si2–O5", "group": "O(Si), which leaves", "length_ang": 1.569, "bond_order": 0.81, "charge": -1.02, "hydrogen_bonds_accepted": 0}, {"atoms": "Si2–F1", "group": "F", "length_ang": 1.585, "bond_order": 0.66, "charge": -0.57, "hydrogen_bonds_accepted": 0, "angle_from_the_leaving_atom": 112}, {"atoms": "Si2–F3", "group": "F", "length_ang": 1.586, "bond_order": 0.66, "charge": -0.57, "hydrogen_bonds_accepted": 0, "angle_from_the_leaving_atom": 112}, {"atoms": "Si2–F4", "group": "F", "length_ang": 1.586, "bond_order": 0.66, "charge": -0.57, "hydrogen_bonds_accepted": 0, "angle_from_the_leaving_atom": 112}], "highest_filled_eV": -11.712, "lowest_empty_eV": 0.612}, "etchant_with_its_waters": {"molecules": "4 H₂O", "highest_filled_eV": -11.552}}, "mechanism": "associative: the centre takes a new group, and the bond breaks afterwards", "lowest_path_found": [{"point": "the reactants' complex", "molecules": "Si₂H₃OF₃ + 4 H₂O", "free_energy_at_25_C_kJ_per_mol": {"ωB97M-V": 20.3, "PBE0-D3(BJ)": 24.1, "r²SCAN-D4": 18.3, "LC-ωPBE-D3(BJ)": 24.6, "CCSD(T)": 24.2, "ωB97M-V in C-PCM": 22.3}, "energy_without_thermal_terms_by_ωB97M-V_kJ_per_mol": -24.7, "centre": "Si2", "centre's_charge": 2.12, "centre's_neighbours": [{"atoms": "Si2–O5", "group": "O(Si), which leaves", "length_ang": 1.58, "bond_order": 0.8, "charge": -1.02, "hydrogen_bonds_accepted": 0}, {"atoms": "Si2–F1", "group": "F", "length_ang": 1.595, "bond_order": 0.65, "charge": -0.58, "hydrogen_bonds_accepted": 0, "angle_from_the_leaving_atom": 108}, {"atoms": "Si2–F3", "group": "F", "length_ang": 1.585, "bond_order": 0.66, "charge": -0.57, "hydrogen_bonds_accepted": 0, "angle_from_the_leaving_atom": 115}, {"atoms": "Si2–F4", "group": "F", "length_ang": 1.585, "bond_order": 0.66, "charge": -0.57, "hydrogen_bonds_accepted": 0, "angle_from_the_leaving_atom": 115}]}, {"point": "saddle 1", "what": "Between the two ends of its descents, Si2–O10 forms.", "unstable_mode_per_cm": "94i", "that_mode_mostly_changes": ["Si2–O10"], "free_energy_at_25_C_kJ_per_mol": {"ωB97M-V": 27.6, "PBE0-D3(BJ)": 30.8, "r²SCAN-D4": 25.6, "LC-ωPBE-D3(BJ)": 30.4, "CCSD(T)": 35.7, "ωB97M-V in C-PCM": 32.2}, "energy_without_thermal_terms_by_ωB97M-V_kJ_per_mol": -22.3, "centre": "Si2", "centre's_charge": 2.08, "centre's_neighbours": [{"atoms": "Si2–O5", "group": "O(Si), which leaves", "length_ang": 1.594, "bond_order": 0.77, "charge": -1.02, "hydrogen_bonds_accepted": 0}, {"atoms": "Si2–F1", "group": "F", "length_ang": 1.623, "bond_order": 0.6, "charge": -0.6, "hydrogen_bonds_accepted": 0, "angle_from_the_leaving_atom": 101}, {"atoms": "Si2–F3", "group": "F", "length_ang": 1.598, "bond_order": 0.64, "charge": -0.57, "hydrogen_bonds_accepted": 0, "angle_from_the_leaving_atom": 120}, {"atoms": "Si2–F4", "group": "F", "length_ang": 1.598, "bond_order": 0.64, "charge": -0.57, "hydrogen_bonds_accepted": 0, "angle_from_the_leaving_atom": 118}, {"atoms": "Si2–O10", "group": "OH₂", "length_ang": 2.299, "bond_order": 0.21, "charge": -0.71, "hydrogen_bonds_accepted": 1, "angle_from_the_leaving_atom": 84}]}, {"point": "intermediate 1", "what": "an adduct", "molecules": "Si₂H₅O₂F₃ + 3 H₂O", "free_energy_at_25_C_kJ_per_mol": {"ωB97M-V": 10.8, "PBE0-D3(BJ)": 10.7, "r²SCAN-D4": 3.8, "LC-ωPBE-D3(BJ)": 8.3, "CCSD(T)": 20.6, "ωB97M-V in C-PCM": 19.5}, "energy_without_thermal_terms_by_ωB97M-V_kJ_per_mol": -39.5, "centre": "Si2", "centre's_charge": 2.03, "centre's_neighbours": [{"atoms": "Si2–O5", "group": "O(Si), which leaves", "length_ang": 1.646, "bond_order": 0.7, "charge": -1.03, "hydrogen_bonds_accepted": 0}, {"atoms": "Si2–F1", "group": "F", "length_ang": 1.692, "bond_order": 0.51, "charge": -0.64, "hydrogen_bonds_accepted": 0, "angle_from_the_leaving_atom": 94}, {"atoms": "Si2–F3", "group": "F", "length_ang": 1.678, "bond_order": 0.53, "charge": -0.64, "hydrogen_bonds_accepted": 0, "angle_from_the_leaving_atom": 93}, {"atoms": "Si2–F4", "group": "F", "length_ang": 1.634, "bond_order": 0.6, "charge": -0.6, "hydrogen_bonds_accepted": 0, "angle_from_the_leaving_atom": 118}, {"atoms": "Si2–O7", "group": "OH₂", "length_ang": 1.723, "bond_order": 0.56, "charge": -0.73, "hydrogen_bonds_accepted": 0, "angle_from_the_leaving_atom": 121}]}, {"point": "saddle 2", "what": "Between the two ends of its descents, H21 moves from O10 to O7.", "unstable_mode_per_cm": "432i", "that_mode_mostly_changes": ["O10–H21", "O7–H21"], "free_energy_at_25_C_kJ_per_mol": {"ωB97M-V": 8.8, "PBE0-D3(BJ)": 7.0, "r²SCAN-D4": -1.3, "LC-ωPBE-D3(BJ)": 5.0, "CCSD(T)": 21.4, "ωB97M-V in C-PCM": 19.5}, "energy_without_thermal_terms_by_ωB97M-V_kJ_per_mol": -35.7, "note": "By ωB97M-V, with the thermal terms, it lies under a neighbouring minimum, and so is no barrier from that side.", "centre": "Si2", "centre's_charge": 2.02, "centre's_neighbours": [{"atoms": "Si2–O5", "group": "O(Si), which leaves", "length_ang": 1.652, "bond_order": 0.69, "charge": -1.03, "hydrogen_bonds_accepted": 0}, {"atoms": "Si2–F1", "group": "F", "length_ang": 1.685, "bond_order": 0.52, "charge": -0.65, "hydrogen_bonds_accepted": 0, "angle_from_the_leaving_atom": 92}, {"atoms": "Si2–F3", "group": "F", "length_ang": 1.638, "bond_order": 0.6, "charge": -0.6, "hydrogen_bonds_accepted": 0, "angle_from_the_leaving_atom": 118}, {"atoms": "Si2–F4", "group": "F", "length_ang": 1.706, "bond_order": 0.5, "charge": -0.64, "hydrogen_bonds_accepted": 0, "angle_from_the_leaving_atom": 93}, {"atoms": "Si2–O10", "group": "OH", "length_ang": 1.697, "bond_order": 0.61, "charge": -0.79, "hydrogen_bonds_accepted": 1, "angle_from_the_leaving_atom": 122}], "other_changing_bonds": [{"atoms": "O7–H21", "length_ang": 1.194, "bond_order": 0.43}, {"atoms": "O10–H21", "length_ang": 1.216, "bond_order": 0.4}]}, {"point": "intermediate 2", "what": "an adduct", "molecules": "Si₂H₄O₂F₃⁻ + H₃O⁺ + 2 H₂O", "free_energy_at_25_C_kJ_per_mol": {"ωB97M-V": 6.4, "PBE0-D3(BJ)": 4.5, "r²SCAN-D4": -4.0, "LC-ωPBE-D3(BJ)": 2.6, "CCSD(T)": 21.5, "ωB97M-V in C-PCM": 18.6}, "energy_without_thermal_terms_by_ωB97M-V_kJ_per_mol": -46.3, "centre": "Si2", "centre's_charge": 2.0, "centre's_neighbours": [{"atoms": "Si2–O5", "group": "O(Si), which leaves", "length_ang": 1.674, "bond_order": 0.65, "charge": -1.01, "hydrogen_bonds_accepted": 1}, {"atoms": "Si2–F1", "group": "F", "length_ang": 1.717, "bond_order": 0.49, "charge": -0.64, "hydrogen_bonds_accepted": 0, "angle_from_the_leaving_atom": 91}, {"atoms": "Si2–F3", "group": "F", "length_ang": 1.64, "bond_order": 0.6, "charge": -0.6, "hydrogen_bonds_accepted": 0, "angle_from_the_leaving_atom": 118}, {"atoms": "Si2–F4", "group": "F", "length_ang": 1.686, "bond_order": 0.51, "charge": -0.65, "hydrogen_bonds_accepted": 0, "angle_from_the_leaving_atom": 91}, {"atoms": "Si2–O9", "group": "OH", "length_ang": 1.676, "bond_order": 0.68, "charge": -0.87, "hydrogen_bonds_accepted": 1, "angle_from_the_leaving_atom": 121}], "imaginary_modes_counted_as_real_per_cm": ["5i"]}, {"point": "saddle 3", "what": "Between the two ends of its descents, Si2–O5 breaks and H17 moves from O7 to O5.", "unstable_mode_per_cm": "87i", "that_mode_mostly_changes": ["Si2–O5"], "free_energy_at_25_C_kJ_per_mol": {"ωB97M-V": 28.0, "PBE0-D3(BJ)": 31.8, "r²SCAN-D4": 24.0, "LC-ωPBE-D3(BJ)": 32.1, "CCSD(T)": 35.7, "ωB97M-V in C-PCM": 34.5}, "energy_without_thermal_terms_by_ωB97M-V_kJ_per_mol": -12.1, "centre": "Si2", "centre's_charge": 2.08, "centre's_neighbours": [{"atoms": "Si2–O5", "group": "OH(Si), which leaves", "length_ang": 2.507, "bond_order": 0.13, "charge": -0.89, "hydrogen_bonds_accepted": 0}, {"atoms": "Si2–F1", "group": "F", "length_ang": 1.611, "bond_order": 0.62, "charge": -0.59, "hydrogen_bonds_accepted": 0, "angle_from_the_leaving_atom": 175}, {"atoms": "Si2–F3", "group": "F", "length_ang": 1.596, "bond_order": 0.64, "charge": -0.57, "hydrogen_bonds_accepted": 0, "angle_from_the_leaving_atom": 76}, {"atoms": "Si2–F4", "group": "F", "length_ang": 1.6, "bond_order": 0.63, "charge": -0.57, "hydrogen_bonds_accepted": 1, "angle_from_the_leaving_atom": 78}, {"atoms": "Si2–O9", "group": "OH", "length_ang": 1.589, "bond_order": 0.86, "charge": -0.92, "hydrogen_bonds_accepted": 0, "angle_from_the_leaving_atom": 82}]}, {"point": "the products' complex", "molecules": "SiH₂O₂F₃⁻ + SiH₄O + H₃O⁺ + H₂O", "free_energy_at_25_C_kJ_per_mol": {"ωB97M-V": 17.4, "PBE0-D3(BJ)": 13.1, "r²SCAN-D4": 5.9, "LC-ωPBE-D3(BJ)": 12.8, "CCSD(T)": 31.3, "ωB97M-V in C-PCM": 27.9}, "energy_without_thermal_terms_by_ωB97M-V_kJ_per_mol": -34.7, "centre": "Si2", "centre's_charge": 2.02, "centre's_neighbours": [{"atoms": "Si2–O5", "group": "OH(Si), which leaves", "length_ang": 3.78, "bond_order": 0, "charge": -0.9, "hydrogen_bonds_accepted": 1}, {"atoms": "Si2–F1", "group": "F", "length_ang": 1.705, "bond_order": 0.51, "charge": -0.65, "hydrogen_bonds_accepted": 0}, {"atoms": "Si2–F3", "group": "F", "length_ang": 1.683, "bond_order": 0.51, "charge": -0.65, "hydrogen_bonds_accepted": 0}, {"atoms": "Si2–F4", "group": "F", "length_ang": 1.638, "bond_order": 0.6, "charge": -0.6, "hydrogen_bonds_accepted": 0}, {"atoms": "Si2–O8", "group": "OH", "length_ang": 1.688, "bond_order": 0.65, "charge": -0.85, "hydrogen_bonds_accepted": 1}, {"atoms": "Si2–O9", "group": "OH", "length_ang": 1.675, "bond_order": 0.68, "charge": -0.87, "hydrogen_bonds_accepted": 1}]}], "barrier": {"at_25_C_kJ_per_mol": {"ωB97M-V": 28.0, "PBE0-D3(BJ)": 31.8, "r²SCAN-D4": 28.0, "LC-ωPBE-D3(BJ)": 32.1, "CCSD(T)": 35.7, "ωB97M-V in C-PCM": 34.5}, "range_over_the_methods_kJ_per_mol": 7.7, "that_range_as_percent_of_ωB97M-V's_barrier": 27, "by_ωB97M-V_it_runs": "from the separate reactants to saddle 3", "its_parts_by_ωB97M-V_kJ_per_mol": {"energy_in_a_vacuum": 6.2, "the_continuum": -18.3, "zero_point_energy": 0.3, "thermal_enthalpy": 2.4, "minus_T_times_entropy": 37.5}, "the_same_rise_by_the_structures'_B3LYP-D4_kJ_per_mol": 31.4}, "rates": [{"celsius": 25, "barrier_by_ωB97M-V_kJ_per_mol": 28.0, "log10_of_the_rate_per_second_in_pure_water": {"ωB97M-V": 7.9, "PBE0-D3(BJ)": 7.2, "r²SCAN-D4": 7.9, "LC-ωPBE-D3(BJ)": 7.2, "CCSD(T)": 6.5, "ωB97M-V in C-PCM": 6.7}}, {"celsius": 80, "barrier_by_ωB97M-V_kJ_per_mol": 36.1, "log10_of_the_rate_per_second_in_pure_water": {"ωB97M-V": 7.5, "PBE0-D3(BJ)": 7.0, "r²SCAN-D4": 7.8, "LC-ωPBE-D3(BJ)": 7.0, "CCSD(T)": 6.3, "ωB97M-V in C-PCM": 6.6}}, {"celsius": 160, "barrier_by_ωB97M-V_kJ_per_mol": 48.5, "log10_of_the_rate_per_second_in_pure_water": {"ωB97M-V": 7.1, "PBE0-D3(BJ)": 6.7, "r²SCAN-D4": 7.4, "LC-ωPBE-D3(BJ)": 6.8, "CCSD(T)": 6.1, "ωB97M-V in C-PCM": 6.6}}], "another_path": {"mechanism": "associative: the centre takes a new group, and the bond breaks afterwards", "points": ["the reactants' complex", "saddle 1", "intermediate 1", "saddle 2", "intermediate 2", {"point": "saddle 4", "what": "Between the two ends of its descents, H17 moves from O10 to O5.", "unstable_mode_per_cm": "425i", "that_mode_mostly_changes": ["O10–H17", "O5–H17"], "free_energy_at_25_C_kJ_per_mol": {"ωB97M-V": 24.3, "PBE0-D3(BJ)": 21.9, "r²SCAN-D4": 14.9, "LC-ωPBE-D3(BJ)": 20.4, "CCSD(T)": 36.6, "ωB97M-V in C-PCM": 33.2}, "energy_without_thermal_terms_by_ωB97M-V_kJ_per_mol": -22.6, "centre": "Si2", "centre's_charge": 2.02, "centre's_neighbours": [{"atoms": "Si2–O5", "group": "OH(Si), which leaves", "length_ang": 1.854, "bond_order": 0.44, "charge": -0.9, "hydrogen_bonds_accepted": 0}, {"atoms": "Si2–F1", "group": "F", "length_ang": 1.672, "bond_order": 0.55, "charge": -0.64, "hydrogen_bonds_accepted": 0, "angle_from_the_leaving_atom": 174}, {"atoms": "Si2–F3", "group": "F", "length_ang": 1.639, "bond_order": 0.58, "charge": -0.59, "hydrogen_bonds_accepted": 0, "angle_from_the_leaving_atom": 86}, {"atoms": "Si2–F4", "group": "F", "length_ang": 1.632, "bond_order": 0.59, "charge": -0.6, "hydrogen_bonds_accepted": 0, "angle_from_the_leaving_atom": 87}, {"atoms": "Si2–O9", "group": "OH", "length_ang": 1.635, "bond_order": 0.77, "charge": -0.93, "hydrogen_bonds_accepted": 0, "angle_from_the_leaving_atom": 93}], "other_changing_bonds": [{"atoms": "O5–H17", "length_ang": 1.168, "bond_order": 0.45}, {"atoms": "O10–H17", "length_ang": 1.251, "bond_order": 0.38}]}, {"point": "intermediate 3", "what": "an adduct", "molecules": "Si₂H₅O₂F₃ + 3 H₂O", "free_energy_at_25_C_kJ_per_mol": {"ωB97M-V": 23.6, "PBE0-D3(BJ)": 25.2, "r²SCAN-D4": 19.4, "LC-ωPBE-D3(BJ)": 22.3, "CCSD(T)": 33.4, "ωB97M-V in C-PCM": 30.3}, "energy_without_thermal_terms_by_ωB97M-V_kJ_per_mol": -27.1, "centre": "Si2", "centre's_charge": 2.03, "centre's_neighbours": [{"atoms": "Si2–O5", "group": "OH(Si), which leaves", "length_ang": 1.913, "bond_order": 0.38, "charge": -0.86, "hydrogen_bonds_accepted": 0}, {"atoms": "Si2–F1", "group": "F", "length_ang": 1.661, "bond_order": 0.56, "charge": -0.63, "hydrogen_bonds_accepted": 0, "angle_from_the_leaving_atom": 174}, {"atoms": "Si2–F3", "group": "F", "length_ang": 1.625, "bond_order": 0.6, "charge": -0.6, "hydrogen_bonds_accepted": 0, "angle_from_the_leaving_atom": 85}, {"atoms": "Si2–F4", "group": "F", "length_ang": 1.632, "bond_order": 0.58, "charge": -0.59, "hydrogen_bonds_accepted": 0, "angle_from_the_leaving_atom": 84}, {"atoms": "Si2–O10", "group": "OH", "length_ang": 1.626, "bond_order": 0.79, "charge": -0.94, "hydrogen_bonds_accepted": 0, "angle_from_the_leaving_atom": 91}]}, {"point": "saddle 5", "what": "Between the two ends of its descents, Si2–O5 breaks.", "unstable_mode_per_cm": "49i", "that_mode_mostly_changes": ["Si2–O5"], "free_energy_at_25_C_kJ_per_mol": {"ωB97M-V": 30.5, "PBE0-D3(BJ)": 34.0, "r²SCAN-D4": 26.4, "LC-ωPBE-D3(BJ)": 35.2, "CCSD(T)": 38.5, "ωB97M-V in C-PCM": 35.0}, "energy_without_thermal_terms_by_ωB97M-V_kJ_per_mol": -18.9, "centre": "Si2", "centre's_charge": 2.08, "centre's_neighbours": [{"atoms": "Si2–O5", "group": "OH(Si), which leaves", "length_ang": 2.477, "bond_order": 0.14, "charge": -0.89, "hydrogen_bonds_accepted": 0}, {"atoms": "Si2–F1", "group": "F", "length_ang": 1.612, "bond_order": 0.61, "charge": -0.59, "hydrogen_bonds_accepted": 0, "angle_from_the_leaving_atom": 173}, {"atoms": "Si2–F3", "group": "F", "length_ang": 1.597, "bond_order": 0.63, "charge": -0.57, "hydrogen_bonds_accepted": 0, "angle_from_the_leaving_atom": 76}, {"atoms": "Si2–F4", "group": "F", "length_ang": 1.6, "bond_order": 0.63, "charge": -0.57, "hydrogen_bonds_accepted": 1, "angle_from_the_leaving_atom": 77}, {"atoms": "Si2–O8", "group": "OH", "length_ang": 1.588, "bond_order": 0.86, "charge": -0.93, "hydrogen_bonds_accepted": 0, "angle_from_the_leaving_atom": 84}]}, "the products' complex"], "barrier_at_25_C_kJ_per_mol": {"ωB97M-V": 30.5, "PBE0-D3(BJ)": 34.0, "r²SCAN-D4": 30.5, "LC-ωPBE-D3(BJ)": 35.2, "CCSD(T)": 38.5, "ωB97M-V in C-PCM": 35.0}}, "other_minima": [{"point": "intermediate 4", "what": "an adduct", "molecules": "Si₂H₇O₃F₃ + 2 H₂O", "free_energy_at_25_C_kJ_per_mol": {"ωB97M-V": 9.8, "PBE0-D3(BJ)": 18.7, "r²SCAN-D4": 8.3, "LC-ωPBE-D3(BJ)": 9.3, "CCSD(T)": 24.8, "ωB97M-V in C-PCM": 19.9}, "energy_without_thermal_terms_by_ωB97M-V_kJ_per_mol": -51.9, "centre": "Si2", "centre's_charge": 1.96, "centre's_neighbours": [{"atoms": "Si2–O5", "group": "O(Si), which leaves", "length_ang": 1.691, "bond_order": 0.6, "charge": -1.05, "hydrogen_bonds_accepted": 0}, {"atoms": "Si2–F1", "group": "F", "length_ang": 1.676, "bond_order": 0.53, "charge": -0.63, "hydrogen_bonds_accepted": 0, "angle_from_the_leaving_atom": 96}, {"atoms": "Si2–F3", "group": "F", "length_ang": 1.673, "bond_order": 0.54, "charge": -0.64, "hydrogen_bonds_accepted": 0, "angle_from_the_leaving_atom": 95}, {"atoms": "Si2–F4", "group": "F", "length_ang": 1.683, "bond_order": 0.53, "charge": -0.64, "hydrogen_bonds_accepted": 0, "angle_from_the_leaving_atom": 168}, {"atoms": "Si2–O7", "group": "OH₂", "length_ang": 1.908, "bond_order": 0.39, "charge": -0.69, "hydrogen_bonds_accepted": 0, "angle_from_the_leaving_atom": 86}, {"atoms": "Si2–O10", "group": "OH₂", "length_ang": 1.907, "bond_order": 0.39, "charge": -0.7, "hydrogen_bonds_accepted": 0, "angle_from_the_leaving_atom": 88}]}], "ways_into_side_wells": [{"from": "intermediate 1", "to": "intermediate 4", "point": "saddle 6", "what": "Between the two ends of its descents, Si2–O9 forms.", "unstable_mode_per_cm": "52i", "that_mode_mostly_changes": ["Si2–O9"], "free_energy_at_25_C_kJ_per_mol": {"ωB97M-V": 22.3, "PBE0-D3(BJ)": 29.5, "r²SCAN-D4": 19.7, "LC-ωPBE-D3(BJ)": 24.0, "CCSD(T)": 34.1, "ωB97M-V in C-PCM": 28.0}, "energy_without_thermal_terms_by_ωB97M-V_kJ_per_mol": -26.7, "centre": "Si2", "centre's_charge": 2.01, "centre's_neighbours": [{"atoms": "Si2–O5", "group": "O(Si), which leaves", "length_ang": 1.641, "bond_order": 0.69, "charge": -1.03, "hydrogen_bonds_accepted": 0}, {"atoms": "Si2–F1", "group": "F", "length_ang": 1.646, "bond_order": 0.57, "charge": -0.61, "hydrogen_bonds_accepted": 0, "angle_from_the_leaving_atom": 107}, {"atoms": "Si2–F3", "group": "F", "length_ang": 1.649, "bond_order": 0.57, "charge": -0.61, "hydrogen_bonds_accepted": 0, "angle_from_the_leaving_atom": 106}, {"atoms": "Si2–F4", "group": "F", "length_ang": 1.659, "bond_order": 0.57, "charge": -0.62, "hydrogen_bonds_accepted": 0, "angle_from_the_leaving_atom": 100}, {"atoms": "Si2–O9", "group": "OH₂", "length_ang": 2.801, "bond_order": 0.08, "charge": -0.73, "hydrogen_bonds_accepted": 1, "angle_from_the_leaving_atom": 177}, {"atoms": "Si2–O10", "group": "OH₂", "length_ang": 1.838, "bond_order": 0.45, "charge": -0.71, "hydrogen_bonds_accepted": 0, "angle_from_the_leaving_atom": 96}], "other_imaginary_modes_counted_as_real_per_cm": ["90i"]}], "net_reaction": {"about": "That bond's reaction with the neutral reagent, between separate molecules in the continuum with no explicit water, each at 1 mol/L but for water, which is pure. Against eight measured equilibria, ωB97M-V's net reactions are 28 kJ/mol (109%) too favourable for the four in which HF replaces a borate's OH, and 6 (47%) off on average for the rest.", "smiles": "F[Si](F)(F)O[SiH3] + O >> O[SiH3] + O[Si](F)(F)F", "free_energy_at_25_C_kJ_per_mol": {"ωB97M-V": 1.5, "PBE0-D3(BJ)": 1.7, "r²SCAN-D4": 0.1, "LC-ωPBE-D3(BJ)": 3.7, "CCSD(T)": 4.0, "ωB97M-V in C-PCM": 2.2}, "energy_without_thermal_terms_by_ωB97M-V_kJ_per_mol": 16.2}, "other_saddles_or_held_points": {"about": "These are the structures' own B3LYP-D4 energies, with no thermal terms, above the reactants' complex. None is on the paths above.", "list": [{"between": ["intermediate 4", "an adduct"], "is_a_saddle": true, "energy_kJ_per_mol": 7.1, "changing_bonds_ang": ["O–H 1.28", "O–H 1.02", "O–H 1.15", "O–H 1.58"]}, {"between": ["an adduct", "an adduct"], "is_a_saddle": true, "energy_kJ_per_mol": 10.1, "changing_bonds_ang": ["O–H 1.20", "O–H 1.22"]}, {"between": ["the products' complex", "an adduct"], "is_a_saddle": true, "energy_kJ_per_mol": 18.7, "changing_bonds_ang": ["Si–O 2.83"]}, {"between": ["intermediate 2", "an adduct"], "is_a_saddle": true, "energy_kJ_per_mol": 19.3, "changing_bonds_ang": ["Si–O 2.22", "O–H 1.21", "O–H 1.21"]}]}, "starts_in_the_search": 9705, "series": ["Si–OSiH₃, with OH or F on the centre, in which what changes is the number of F groups on the centre", "Si–OSiH₃, with F or OSiH₃ on the centre, in which what changes is the number of OSiH₃ groups on the centre", "SiF₃ bound to another Si through O, in which what changes is the group that leaves", "Si–OSiH₃, with F or CH₃ on the centre, in which what changes is the number of CH₃ groups on the centre", "SiF₃ bound to SiH₃ through a bridge, in which what changes is the bridge", "SiF₃–OSiH₃ with each etchant"], "structures_ang": {"the separate cluster": ["F -0.840 -1.371 2.127", "Si -1.008 -0.107 1.184", "F -0.867 1.173 2.108", "F -2.503 -0.129 0.655", "O 0.038 -0.112 0.014", "Si 1.081 0.096 -1.262", "H 1.416 1.532 -1.351", "H 0.395 -0.367 -2.486", "H 2.287 -0.714 -0.989"], "the reactants' complex": ["F -0.654 -3.744 -0.346", "Si -0.752 -2.153 -0.329", "F -2.065 -1.855 0.508", "F 0.522 -1.697 0.496", "O -0.789 -1.658 -1.829", "Si -0.869 -0.454 -2.976", "O -0.509 0.393 2.714", "O -0.860 0.684 -0.002", "O 2.191 0.748 2.292", "O 1.683 1.614 -0.263", "H 0.323 0.411 -2.866", "H -2.113 0.320 -2.793", "H -0.882 -1.145 -4.284", "H -0.941 1.117 3.191", "H 1.244 0.646 2.560", "H -1.516 1.338 -0.283", "H -0.750 0.528 1.765", "H 1.976 1.317 0.635", "H 2.552 1.428 2.881", "H 2.182 1.068 -0.888", "H 0.026 1.093 -0.182"], "saddle 1": ["F 0.423 1.340 -3.299", "Si 0.645 0.597 -1.873", "F -0.374 1.474 -1.009", "F 2.186 0.971 -1.668", "O 0.271 -0.908 -2.242", "Si -0.142 -2.480 -1.929", "O 1.282 1.725 1.975", "O -1.357 1.652 2.685", "O -1.521 -0.810 1.455", "O 0.956 -0.246 0.243", "H 0.858 -3.081 -1.019", "H -0.153 -3.192 -3.225", "H -1.485 -2.509 -1.309", "H 1.504 2.563 1.542", "H 0.336 1.817 2.258", "H -1.542 0.791 2.236", "H -1.906 2.303 2.221", "H -0.657 -0.726 0.995", "H -2.172 -0.901 0.742", "H 1.157 0.496 0.892", "H 1.691 -0.876 0.329"], "intermediate 1": ["F -0.458 2.219 0.329", "Si -1.346 0.868 0.830", "F -2.039 -0.550 1.400", "F -1.664 1.606 2.252", "O -2.446 1.015 -0.386", "Si -2.687 2.057 -1.645", "O 0.109 -0.029 0.613", "O 3.212 -1.850 0.134", "O 0.591 -2.542 0.980", "O 2.347 0.676 -0.205", "H -3.898 1.592 -2.361", "H -2.907 3.439 -1.156", "H -1.531 2.039 -2.574", "H 0.191 -1.024 0.791", "H 2.783 -0.220 -0.174", "H 2.346 -2.226 0.402", "H 0.068 -3.154 0.435", "H 2.345 0.941 -1.138", "H 0.492 -2.862 1.892", "H 3.469 -2.345 -0.659", "H 1.025 0.354 0.241"], "saddle 2": ["F -2.438 0.050 -1.178", "Si -0.818 0.226 -1.609", "F -1.080 -0.663 -2.959", "F 0.844 0.272 -1.989", "O -0.964 1.868 -1.716", "Si 0.069 3.118 -2.022", "O -1.709 -1.264 1.742", "O 0.435 -1.965 3.042", "O 1.982 -1.122 0.858", "O -0.414 -0.540 -0.149", "H 0.650 3.015 -3.382", "H -0.727 4.365 -1.928", "H 1.162 3.165 -1.021", "H 2.497 -1.807 0.400", "H -0.952 -1.576 2.345", "H 0.628 -1.440 3.835", "H 1.090 -1.672 2.367", "H 0.537 -0.707 0.098", "H 2.596 -0.378 0.973", "H -2.249 -2.046 1.535", "H -1.138 -0.899 0.759"], "intermediate 2": ["F 0.943 2.835 0.372", "Si 0.524 1.309 1.036", "F 0.410 2.020 2.510", "F 0.138 -0.178 1.732", "O -0.852 1.245 0.084", "Si -1.503 2.340 -0.984", "O 2.162 -1.889 -0.307", "O -1.913 -1.284 -0.140", "O 1.975 0.657 0.510", "O -0.078 -2.988 -0.272", "H -2.745 1.711 -1.491", "H -0.588 2.595 -2.120", "H -1.839 3.612 -0.304", "H -0.843 -2.264 -0.221", "H 2.786 -2.348 0.277", "H -2.417 -1.247 -0.968", "H -0.149 -3.551 0.519", "H 2.535 1.269 0.010", "H 2.116 -0.951 0.026", "H -1.537 -0.378 -0.013", "H 0.874 -2.516 -0.257"], "saddle 3": ["F -3.607 0.041 -0.156", "Si -2.031 -0.292 -0.115", "F -2.065 -1.887 -0.105", "F -1.669 0.269 1.338", "O 0.376 -0.946 0.134", "Si 0.836 -2.376 0.838", "O 1.769 1.240 0.563", "O 0.886 0.237 -2.517", "O -1.473 0.477 -1.389", "O -0.166 2.826 1.685", "H 0.066 -2.623 2.083", "H 2.282 -2.319 1.162", "H 0.576 -3.473 -0.121", "H 0.828 -0.122 -3.416", "H 2.024 1.605 -0.299", "H 1.289 -0.472 -1.988", "H 0.928 -0.123 0.311", "H -0.558 0.363 -1.786", "H -0.889 2.180 1.753", "H 1.109 1.881 0.930", "H -0.510 3.515 1.095"], "the products' complex": ["F -2.251 -0.916 -2.610", "Si -1.932 -0.374 -1.026", "F -1.625 0.133 0.549", "F -3.497 0.089 -0.881", "O 1.288 1.379 -0.106", "Si 1.271 2.847 0.667", "O 0.144 -2.461 1.287", "O -1.499 -1.938 -0.564", "O -0.809 0.737 -1.586", "O 2.062 -0.909 1.057", "H 2.521 2.914 1.456", "H 1.229 3.958 -0.316", "H 0.098 2.963 1.570", "H -0.552 -2.252 0.548", "H 1.796 -0.058 0.610", "H -0.279 -2.300 2.150", "H 0.502 1.147 -0.679", "H -0.663 0.730 -2.544", "H 2.753 -1.299 0.498", "H -1.526 -2.606 -1.266", "H 0.970 -1.783 1.186"], "saddle 4": ["F -3.654 0.583 1.011", "Si -2.053 0.110 0.921", "F -2.454 -1.402 1.412", "F -1.640 1.218 2.046", "O -0.293 -0.466 1.003", "Si 0.289 -2.043 1.019", "O 1.962 1.777 -1.335", "O 0.192 -0.063 -2.337", "O -1.947 0.467 -0.671", "O 1.401 1.254 1.153", "H -0.338 -2.808 -0.080", "H 0.021 -2.686 2.323", "H 1.748 -1.926 0.800", "H -0.119 0.109 -3.240", "H 2.872 1.553 -1.582", "H 0.530 -0.974 -2.360", "H 0.506 0.383 1.083", "H -1.127 0.243 -1.165", "H 1.660 1.511 0.207", "H 1.392 1.107 -1.785", "H 1.050 2.053 1.578"], "intermediate 3": ["F -1.602 -3.595 1.205", "Si -0.878 -2.311 0.440", "F 0.603 -2.957 0.615", "F -1.679 -2.615 -0.949", "O 0.005 -0.961 -0.590", "Si -0.530 -0.186 -1.996", "O -1.187 1.459 1.256", "O 2.057 -0.055 0.516", "O 1.315 2.544 0.631", "O -1.424 -1.205 1.499", "H -0.368 -1.091 -3.152", "H 0.331 1.007 -2.137", "H -1.945 0.195 -1.815", "H 0.885 -0.591 -0.145", "H -0.329 1.871 1.008", "H -1.834 1.826 0.634", "H 1.920 0.925 0.565", "H 1.371 3.024 -0.211", "H 1.694 3.144 1.294", "H 2.859 -0.189 -0.013", "H -1.263 -0.237 1.345"], "saddle 5": ["F -2.484 -2.718 -0.505", "Si -1.673 -1.324 -0.493", "F -2.787 -0.355 -1.102", "F -0.536 -1.657 -1.569", "O -0.514 0.847 -0.766", "Si -1.277 2.308 -0.549", "O 2.331 -2.036 -0.778", "O -1.262 -1.175 1.034", "O 0.323 0.526 2.219", "O 2.002 0.522 0.058", "H -2.233 2.221 0.581", "H -0.259 3.348 -0.263", "H -2.017 2.651 -1.785", "H 2.444 -2.669 -0.052", "H 1.438 -2.209 -1.120", "H -0.662 -0.478 1.448", "H 2.723 1.099 -0.236", "H 0.452 0.784 -0.530", "H 0.668 0.136 3.036", "H 2.232 -0.399 -0.232", "H 1.090 0.578 1.603"], "intermediate 4": ["F 0.291 0.250 2.872", "Si 0.207 -0.749 1.528", "F -0.953 -1.748 2.204", "F 1.456 -1.731 2.085", "O -0.887 0.206 0.662", "Si -1.641 1.637 0.865", "O 0.234 -1.877 -0.010", "O -0.541 -0.834 -2.321", "O 1.305 1.119 -1.688", "O 1.605 0.272 0.730", "H -2.428 1.917 -0.362", "H -2.571 1.613 2.025", "H -0.674 2.748 1.067", "H -0.064 -1.502 -0.891", "H 1.035 -2.409 -0.152", "H -0.412 -1.383 -3.112", "H 0.929 2.013 -1.721", "H 1.487 0.626 -0.220", "H 0.604 0.524 -2.041", "H -1.480 -0.586 -2.326", "H 2.496 -0.105 0.806"], "saddle 6": ["F 2.008 -0.606 0.457", "Si 0.723 0.240 1.043", "F -0.813 0.183 1.641", "F 1.325 0.090 2.582", "O 1.034 1.828 0.776", "Si 1.035 2.927 -0.447", "O 0.316 -2.549 -1.356", "O -2.513 0.584 -1.017", "O 0.175 -2.487 1.371", "O -0.028 -0.096 -0.600", "H 1.544 4.206 0.102", "H -0.338 3.128 -0.971", "H 1.915 2.480 -1.555", "H -0.451 -2.925 -1.817", "H 0.223 -2.826 -0.415", "H -2.940 0.893 -0.201", "H -2.551 1.345 -1.619", "H 0.871 -2.900 1.906", "H -0.647 -2.662 1.856", "H 0.111 -1.019 -1.003", "H -0.997 0.163 -0.733"]}, "run_times": ["search by a learned potential (OrbMol-v2) plus a model of solvation, 3 runs (12 to 21 atoms): 147 to 1,435 s each on 16 vCPUs (AMD EPYC).", "convergence of saddles, with the descents to their ends, by B3LYP-D4 in C-PCM water, in PySCF, 11 runs (21 atoms): 294 to 663 s each on 8 vCPUs (AMD EPYC, Intel Xeon).", "relaxation of the lowest candidates by B3LYP-D4 in C-PCM water, in PySCF, 7 runs (21 atoms): 228 to 515 s each on 8 vCPUs (AMD EPYC).", "vibrations by B3LYP-D4 in C-PCM water, in PySCF, 12 runs (21 atoms): 327 to 724 s each on 16 vCPUs (AMD EPYC, Intel Xeon).", "def2-TZVPD single points in PySCF, in four functionals in SMD water, and in ωB97M-V also in C-PCM and a vacuum, 21 runs (3 to 21 atoms): 18 to 652 s each on 4 vCPUs (AMD EPYC, Intel Xeon).", "search by a learned potential (OrbMol-v2) plus a model of solvation, 4 runs (3 to 9 atoms): 10 to 175 s each on 4 vCPUs (AMD EPYC).", "relaxation of the lowest candidates by B3LYP-D4 in C-PCM water, in PySCF, 5 runs (3 to 12 atoms): 16 to 142 s each on 4 vCPUs (AMD EPYC).", "vibrations by B3LYP-D4 in C-PCM water, in PySCF, 5 runs (3 to 12 atoms): 7 to 235 s each on 4 vCPUs (AMD EPYC, Intel Xeon)."]}